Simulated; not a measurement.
{"formula": "Li2O2", "space_group": "P-62m", "property": "point defect", "of": {"defect": "Cl on O's site", "site": ["O", "2e", 0, 0, 0.3097]}, "method": {"name": "HSE06 supercell at one k-point, with the atoms held where r²SCAN left them after a search in PBEsol, and corrected for its size", "program": "VASP 6.6.1, with our DFT code for the band gap and the permittivities, and pydefect 0.10.1 for the correction"}, "notes": ["Charges from +1 to −1 were calculated, in a supercell of 96 atoms whose images lie 9.5 Å apart. There, at one mean-value k-point, away from Γ, VASP relaxed eleven defect structures with PBEsol, and then, with r²SCAN, the best at each charge that the defect held. A relaxation stops, often at its first step in the second functional, once it is predicted to gain under 4 meV more in the first or 8 meV in the second, and that gain is counted. One that runs out of steps may have up to 50 meV left. The size correction (after Kumagai and Oba) uses a static permittivity of 6.8 to 11.5 by axis. Of two sites it is on the one that is lowest at a charge of +1, by 0.02 eV in PBEsol. Its other charges were started only there, and on another site its levels may differ.", "Only the nearest neighbours are listed, so longer bonds may be left out.", "The remaining notes are on the crystal's structure and ground state.", "The gap in r²SCAN is typically 20 to 30% too narrow, by our tests."], "caution": "Some of these results are doubtful; see the notes after them.", "structure": {"cell": {"a": 5.306, "c": 3.953}, "sites": [["Li", "3f", 0.311, 0, 0], ["Li", "3g", 0.6449, 0, 0.5], ["O", "2e", 0, 0, 0.3097], ["O", "4h", "1/3", "2/3", 0.1917]], "relaxed_in": "r²SCAN", "starting_structure": "a guess, made by putting other elements into another crystal's structure, and relaxing or resizing it with learned potentials"}, "values": {"host_band_gap_eV": 4.23, "stable_charges": [1, 0, -1], "transition_levels": [{"charges": "+1/0", "above_valence_band_eV": 1.27, "below_conduction_band_eV": 2.96}, {"charges": "0/-1", "above_valence_band_eV": 2.14, "below_conduction_band_eV": 2.09}]}, "ground_state": {"method": "r²SCAN", "program": "our DFT code", "energy_above_hull_meV_per_atom": 14, "magnetic_order": "none"}, "notes_on_the_results": {"notes": ["VASP then ran HSE06 on three of the defect's structures and on the perfect cell, with the atoms held. Those are the states that were stable in r²SCAN or might become so, and the hybrid hasn't tested any other charge. The valence-band top is the perfect cell's highest level, moved by r²SCAN's step from its k-point to the true top, and the gap of 4.2 eV is HSE06's by our DFT code.", "As the Fermi level rises through the gap, the defect's charge goes from +1 to 0, then −1. (+1/0) lies 1.27 eV above the valence-band top and 2.96 eV below the conduction-band bottom. (0/−1) lies 2.14 eV above the valence-band top and 2.09 eV below the conduction-band bottom.", "Counting from the valence-band top, the study from r²SCAN's energies, in the same gap, has (+1/0) at 1.02 eV; (0/−1) at 1.54 eV.", "At a charge of +1, it has 1 O at 1.64 Å, where O had 1 O at 1.50 Å. At a charge of 0, with one unpaired electron and 68% of the atoms' spin on one O, it has 6 Li at 2.18 to 2.29 Å and 2 O at 2.19 to 2.39 Å, where O had 2 O at 1.50 to 2.45 Å and 6 Li at 2.03 to 2.05 Å. At a charge of −1, it has 2 O at 1.82 to 1.95 Å, where O had 1 O at 1.50 Å.", "At a charge of −1, HSE06 leaves a force of 1.4 eV/Å, net of any in the perfect cell, on an atom, so that state might gain up to some tenths of an eV by relaxing.", "HSE06 often makes so wide a gap too narrow, by a few tenths of an eV or, in the widest, by over 2 eV, so levels may lie further from one edge or both than is given, and one just inside the true gap may be missed.", "The remaining notes are on the crystal's structure and ground state.", "The crystal lies 14 meV per atom above another structure of this formula, one from the Materials Project in space group P6_3/mmc."], "on_the_method": {"known_error": "Twenty donors' levels were 0.13 eV from measured ones on average, but the eight deeper than 0.1 eV were 0.3 off and the worst 1.2."}}, "run_times": {"this_property": ["Our DFT code, r²SCAN single point (12 atoms, 150 k-points): 6 s on 4 vCPUs (AMD EPYC).", "Our DFT code, HSE06 single point (12 atoms, 150 k-points): 11 s on 16 vCPUs (AMD EPYC).", "Our DFT code, r²SCAN single point with band energies (12 atoms, 288 k-points, bands at 4 k-points): 7 s on 4 vCPUs (AMD EPYC).", "Our DFT code, r²SCAN DFPT Γ-point phonons, permittivity and Born charges with their ground state (12 atoms, 150 k-points, further k-points of its own for the field's response): 25 s on 16 vCPUs (AMD EPYC).", "pydefect, finite-size charge corrections, 12 runs: 2 to 3 s each on 4 vCPUs, summing to 25 s.", "Its runs, timed or not, include those on the perfect crystal, and the semilocal search for the defect's structures."]}}